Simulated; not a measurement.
{"formula": "Tl6BrCl5", "space_group": "C2/m", "property": "spin–orbit splittings at the band edges", "method": {"name": "r²SCAN with spin–orbit coupling", "program": "dft", "known_error": "In our tests on 11 semiconductors with no atom heavier than tellurium, r²SCAN's split-off energies were typically 5% under the measured ones (in Carrier and Wei, arXiv:cond-mat/0403409), while its gaps are usually too narrow, and its spin splittings have had only one test against measurement (Sakano et al., arXiv:1205.3005)."}, "notes": ["The bands, and so the gap, were made self-consistent with spin–orbit coupling, with no atom moved.", "The crystal has an inversion, which with time reversal keeps every level twofold, so no band's spins are split.", "Coordinates of k are in the reciprocal axes of the conventional cell.", "The remaining notes are on the crystal's structure and ground state.", "Without spin–orbit coupling, the gap in r²SCAN+rVV10 of a halide of Tl or Pb is typically about 10% too narrow.", "With spin–orbit coupling a gap in r²SCAN+rVV10 is usually too narrow, so it needn't be nearer the real one than the gap without."], "values": {"r²SCAN_gap_without_the_coupling_eV": 2.53, "r²SCAN_gap_with_the_coupling_eV": 2.3, "valence_top_at": "zone-boundary point k = (0, 1, 0)", "conduction_bottom_at": "Γ", "valence_spin_splitting_meV": 0, "valence_spin_splitting_coefficient_α_eV_Å": 0, "conduction_spin_splitting_meV": 0, "conduction_spin_splitting_coefficient_α_eV_Å": 0}, "structure": {"cell": {"a": 7.804, "b": 13.665, "c": 7.838, "beta": 109.86}, "sites": [["Tl", "4i", 0.2609, 0, 0.7507], ["Tl", "8j", 0.2425, 0.3292, 0.7432], ["Br", "2a", 0, 0, 0], ["Cl", "2d", 0, 0.5, 0.5], ["Cl", "4g", 0, 0.3278, 0], ["Cl", "4h", 0, 0.1583, 0.5]], "relaxed_in": "r²SCAN+rVV10", "starting_structure": "a calculated one from the Alexandria database"}, "ground_state": {"method": "r²SCAN+rVV10", "program": "dft", "energy_above_hull_meV_per_atom": 39, "magnetic_order": "none"}, "notes_on_the_results": {"notes": ["Without the coupling, neither edge is a threefold level that lies clear of the other bands, so no split-off energy is given."]}, "run_times": {"this_property": ["r²SCAN single point, 2 runs (12 atoms): 13 s (3×3×3 k-mesh) and 33 s (108 k-points) on 4 vCPUs (Intel Xeon).", "r²SCAN single point with band energies, 2 runs (12 atoms, 3×3×3 k-mesh): 6 s (bands at 44 k-points) and 19 s (bands at 80 k-points) on 16 vCPUs.", "r²SCAN single point with band energies (12 atoms, 3×3×3 k-mesh, bands at 15 k-points): 19 s on 4 vCPUs (Intel Xeon).", "r²SCAN+SOC single point with band energies (12 atoms, 3×3×3 k-mesh, with a search for the band edges over many further k-points): 21 s on 16 vCPUs (Intel Xeon).", "Together these used 17 vCPU-minutes."]}}